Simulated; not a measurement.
{"formula": "Mn4Rh2As3", "space_group": "Amm2", "property": "Bader charges", "method": {"name": "r²SCAN, with Bader's analysis of the density", "program": "our DFT code", "known_error": "In our tests on over 100 crystals, our DFT code's and VASP's mean charges of an element differed by 0.01 e in the median, and by about 0.3 e at most, in perchlorates, where our DFT code's match a calculation with all the electrons."}, "notes": ["Sites are numbered by element in the order of the structure's list, and are given only where an element's atoms differ by 0.05 e or more.", "A Bader charge is not an oxidation state: in a salt it's usually smaller, and in an alloy it also counts how the atoms share the space.", "Our own script averages the atoms' charges, and gives any maximum of the density on a bond between two like atoms of a non-metal or metalloid to those atoms.", "Electrons between the atoms, as in an electride, count as an atom's unless the density has a maximum there.", "The remaining notes are on the crystal's structure and ground state.", "r²SCAN can give a metal moments that are too large, or that the real one lacks, and can choose the wrong order.", "r²SCAN's large moments on Mn made several metals' volumes over 5% too large in our tests."], "values": {"mean_charges_e": {"Mn": 0.85, "Rh": -0.49, "As": -0.81}, "charges_of_unlike_sites_e": {"Mn1": 0.92, "Mn2": 0.63, "Mn3": 0.93, "As1": -0.68, "As2": -0.87}, "mean_basin_volumes_Å3": {"Mn": 11.8, "Rh": 17.1, "As": 18.5}}, "structure": {"cell": {"a": 3.715, "b": 11.24, "c": 6.552}, "sites": [["Mn", "2a", 0, 0, 0], ["Mn", "2b", 0.5, 0, 0.3438], ["Mn", "4d", 0, 0.2092, 0.401], ["Rh", "4e", 0.5, 0.1282, 0.7376], ["As", "2a", 0, 0, 0.5965], ["As", "4e", 0.5, 0.1674, 0.1081]], "relaxed_in": "r²SCAN", "starting_structure": "a calculated one, made by putting other elements into a structure from the Materials Project or the Crystallography Open Database and relaxing it with the learned potential PET-OMat"}, "ground_state": {"method": "r²SCAN", "program": "our DFT code", "energy_above_hull_meV_per_atom": 10, "magnetic_order": "ferrimagnetic"}, "run_times": {"this_property": ["Our DFT code, r²SCAN single point with Bader charges (9 atoms, 704 k-points, spin-polarised): 60 s on 16 vCPUs (AMD EPYC)."]}}